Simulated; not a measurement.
{"formula": "Zn2O(SO4)", "space_group": "C2/m", "property": "lattice thermal conductivity", "of": {"temperature_K": 300}, "method": {"name": "harmonic phonons by finite displacements in r²SCAN", "program": "Our DFT code for the forces and phonopy 4.13 for the interpolation, with our own scripts for the force constants and sums", "known_error": "In our tests of r²SCAN, 11 of 136 crystals with a measured structure had an imaginary mode, and in 7 crystals whose lowest mode was at 20i to 73i cm⁻¹, VASP's lay within 9 cm⁻¹ of it."}, "notes": ["Wavevectors q are in the reciprocal axes of the conventional cell.", "The remaining notes are on the crystal's structure and ground state.", "The gap in r²SCAN is typically 20 to 30% too narrow, by our tests."], "structure": {"cell": {"a": 9.685, "b": 6.172, "c": 7.626, "beta": 119.27}, "sites": [["Zn", "4e", 0.25, 0.25, 0], ["Zn", "4i", 0.0718, 0, 0.2184], ["S", "4i", 0.3886, 0, 0.6877], ["O", "4i", 0.1539, 0, 0.0294], ["O", "4i", 0.2811, 0, 0.4711], ["O", "4i", 0.3023, 0, 0.8028], ["O", "8j", -0.006, 0.3058, 0.7433]], "relaxed_in": "r²SCAN", "starting_structure": "a calculated one from the Open Quantum Materials Database"}, "values": {"conductivity_W_per_m_K": null}, "ground_state": {"method": "r²SCAN", "program": "our DFT code", "energy_above_hull_meV_per_atom": 14, "magnetic_order": "none"}, "notes_on_the_results": {"notes": ["No conductivity was calculated, since the Boltzmann equation needs every phonon to be real.", "There are imaginary modes at 4 of the 6 wavevectors that were calculated. The lowest calculated mode is 50i cm⁻¹ at the zone-boundary point q = (1, 0, 0). It has 89% of its kinetic energy on Zn. Zn moves furthest. So the crystal would distort at 0 K, unless zero-point motion prevents it. Heat can make such a structure stable, which harmonic phonons can't show."]}, "run_times": {"this_property": ["Our DFT code, r²SCAN single point, 33 runs (16 atoms, 4×4×4 k-mesh): 14 to 20 s each on 4 vCPUs (AMD EPYC), summing to 10 min.", "Our DFT code, r²SCAN single point, 97 runs (32 atoms, 32 k-points): 7 to 17 s each on 16 vCPUs (AMD EPYC), summing to 19 min.", "Our DFT code, r²SCAN DFPT permittivity and Born charges with their ground state (16 atoms, 48 k-points, further k-points of its own for the field's response): 17 s on 16 vCPUs (AMD EPYC).", "phonopy, phonon spectrum and thermal properties from given force constants (16 atoms): 9 s on 4 vCPUs (AMD EPYC).", "phonopy, phonon density of states from given force constants (16 atoms): 5 s on 4 vCPUs (AMD EPYC).", "Together these used 5.9 vCPU-hours."]}}